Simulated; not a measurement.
{"formula": "ZnS", "space_group": "P3m1", "property": "lattice thermal conductivity", "of": {"temperature_K": 300}, "method": {"name": "the phonons' Boltzmann equation with three-phonon, four-phonon and isotope scattering, and wave-like tunnelling between branches, on forces from r²SCAN", "program": "The DFT code, phono3py 4.13 and FourPhonon 1.3, with our own scripts for the force constants", "known_error": "Our test against measurement left out runs that failed such a check."}, "notes": ["Wavevectors q are in the reciprocal axes of the conventional cell.", "The remaining notes are on the crystal's structure and ground state.", "The gap in r²SCAN is typically 20 to 30% too narrow, by our tests."], "caution": "Some of these results are doubtful; see the notes after them.", "values": {"conductivity_W_per_m_K": null}, "structure": {"cell": {"a": 3.81, "c": 62.276}, "sites": [["Zn", "1a", 0, 0, 0], ["Zn", "1a", 0, 0, 0.1001], ["Zn", "1a", 0, 0, 0.25], ["Zn", "1a", 0, 0, 0.4], ["Zn", "1a", 0, 0, 0.55], ["Zn", "1a", 0, 0, 0.6999], ["Zn", "1a", 0, 0, 0.8], ["Zn", "1b", "1/3", "2/3", 0.05], ["Zn", "1b", "1/3", "2/3", 0.2], ["Zn", "1b", "1/3", "2/3", 0.35], ["Zn", "1b", "1/3", "2/3", 0.4501], ["Zn", "1b", "1/3", "2/3", 0.6], ["Zn", "1b", "1/3", "2/3", 0.75], ["Zn", "1b", "1/3", "2/3", 0.9], ["Zn", "1c", "2/3", "1/3", 0.1501], ["Zn", "1c", "2/3", "1/3", 0.3], ["Zn", "1c", "2/3", "1/3", 0.5], ["Zn", "1c", "2/3", "1/3", 0.65], ["Zn", "1c", "2/3", "1/3", 0.85], ["Zn", "1c", "2/3", "1/3", 0.95], ["S", "1a", 0, 0, 0.0375], ["S", "1a", 0, 0, 0.1376], ["S", "1a", 0, 0, 0.2875], ["S", "1a", 0, 0, 0.4375], ["S", "1a", 0, 0, 0.5875], ["S", "1a", 0, 0, 0.7374], ["S", "1a", 0, 0, 0.8375], ["S", "1b", "1/3", "2/3", 0.0876], ["S", "1b", "1/3", "2/3", 0.2375], ["S", "1b", "1/3", "2/3", 0.3874], ["S", "1b", "1/3", "2/3", 0.4875], ["S", "1b", "1/3", "2/3", 0.6375], ["S", "1b", "1/3", "2/3", 0.7875], ["S", "1b", "1/3", "2/3", 0.9375], ["S", "1c", "2/3", "1/3", 0.1875], ["S", "1c", "2/3", "1/3", 0.3375], ["S", "1c", "2/3", "1/3", 0.5375], ["S", "1c", "2/3", "1/3", 0.6874], ["S", "1c", "2/3", "1/3", 0.8874], ["S", "1c", "2/3", "1/3", 0.9875]], "relaxed_in": "r²SCAN", "starting_structure": "a calculated one from the Materials Project"}, "ground_state": {"method": "r²SCAN", "program": "dft", "energy_above_hull_meV_per_atom": 0, "magnetic_order": "none"}, "notes_on_the_results": {"notes": ["The conductivity isn't settled, since the mesh of phonons is too coarse for it.", "The solution itself came to 24.8 W/(m K), as a mean over directions. That and the figures below may be far off, and count as no values. The force constants were fitted to the forces in 48 randomly displaced supercells, with Born charges found by perturbation theory with r²SCAN.", "By direction, the solution came to 22.4 W/(m K) in the plane of a and b, and 29.5 along c. These values by direction aren't settled, since the mesh of phonons is too coarse for them.", "The heat capacity is 1.91 MJ/(m³ K). In displacements as large as classical thermal motion's, the cubic forces are 20% of the harmonic ones. The strongest bonds set that figure, which says little of a loosely held atom. Over all the modes, most of which carry little heat, the phonons' widths are on average 1.8% of their frequencies. Four-phonon collisions make 19% of the scattering of those that carry the heat.", "Half of the heat is carried by phonons below 56 cm⁻¹, and nine tenths below 115, in a spectrum that reaches 342 and whose widest gap runs from 207 to 272. Half is carried by free paths of over 230 nm, in modes that hold 1.3% of the heat capacity. Half is carried by phonons that are faster than 2.5 km/s, and half by those that live longer than 110 ps. These medians follow whichever modes still carry the heat, so more scattering can raise them.", "By frequency, in steps of 20 cm⁻¹ from zero, the shares of the heat are 10, 23, 22, 24, 9, 2 and 5%, with 5% above 140. By branch, counted from the lowest at each wavevector, the first 6 carry 8, 7, 7, 5, 5 and 4%, and the other 114 together 64%.", "These are the 8 modes with the largest shares of the heat on this mesh of 147 wavevectors, each with its number of equivalent wavevectors, its frequency, speed and lifetime, and their joint share: branch 8 at q = (0, 0, 1/3), ×2, 21 cm⁻¹, 5.9 km/s, 440 ps, 5.1%; branch 27 at q = (1/7, 0, 0), ×6, 79 cm⁻¹, 4.6 km/s, 41 ps, 3.1%; branch 30 at q = (0, 1/7, 1/3), ×6, 80 cm⁻¹, 4.5 km/s, 38 ps, 2.5%; branch 30 at q = (1/7, 0, 1/3), ×6, 80 cm⁻¹, 4.3 km/s, 38 ps, 2.4%; branch 3 at q = (0, 1/7, 1/3), ×6, 39 cm⁻¹, 2.2 km/s, 150 ps, 2.3%; branch 2 at q = (1/7, 0, 0), ×6, 38 cm⁻¹, 2.2 km/s, 140 ps, 2.2%; branch 4 at q = (0, 0, 1/3), ×2, 10 cm⁻¹, 2.7 km/s, 930 ps, 2.2%; branch 3 at q = (0, 0, 1/3), ×2, 10 cm⁻¹, 2.7 km/s, 930 ps, 2.2%. The modes nearest Γ also stand for the longer waves that the mesh misses, so their shares, and those of the lowest frequencies, depend on the mesh. The four-phonon rates are sampled at random, so the lifetime and share of a mode that is scattered mostly that way can be far off.", "It would be 26% higher without four-phonon scattering, 12% higher with one isotope of each element, and the same by relaxation times, which treat every collision as resisting the flow. Tunnelling between modes gives 3% of it, or 0.77 W/(m K), which is left out of the shares of the heat above. Our own correction for the longest sound waves, which phono3py's mesh samples poorly, has taken 12% off the conductivity. In grains of 100 nm, whose walls scatter every phonon, it is 8.99 W/(m K), or 36% as much. That includes 0.79 W/(m K) of tunnelling, which was calculated again with the walls' scattering added to the modes' widths. Of the heat in those grains, tunnelling aside, half is carried below 78 cm⁻¹ and nine tenths below 141, and the lowest three branches carry 12%. Tunnelling isn't calculated again for the mean values without four-phonon scattering and with one isotope of each element, but is held at 0.77 W/(m K).", "By the fitted force constants, the lowest optical mode at Γ is 14 cm⁻¹, moving the atoms mostly perpendicular to c, with 67% of its kinetic energy on Zn and 33% on S; and the lowest mode of the waves that double the cell, at A, is 7 cm⁻¹, moving the atoms mostly perpendicular to c, with 67% of its kinetic energy on Zn and 33% on S. Under 40 cm⁻¹ the fit can be off by tens of cm⁻¹, and can hide a weak instability. A mode can be low because its atoms are heavy, so these shares needn't show which atom is held most loosely.", "In its harmonic spectrum, by frozen waves, a mode at Γ or on the zone's boundary is too soft, beside the calculation's noise, to be sure of its frequency or that it's real."]}, "run_times": {"this_property": ["Drawing of randomly displaced supercells: 4 s on 4 vCPUs (AMD EPYC).", "r²SCAN single point, 52 runs: from 31 s (120 atoms, 9 k-points) to 8.0 min (200 atoms, 12 k-points) on 16 vCPUs, summing to 82 min.", "r²SCAN DFPT permittivity and Born charges with their ground state (40 atoms, 49 k-points, further k-points of its own for the field's response): 1.8 min on 16 vCPUs (AMD EPYC).", "phono3py and FourPhonon, phonon Boltzmann transport with three-phonon scattering and randomly sampled four-phonon processes, after a fit of force constants to given forces (40 atoms, 147 three-phonon q-points): 32 min on 16 vCPUs (AMD EPYC).", "Together these used 31 vCPU-hours."]}}